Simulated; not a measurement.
{"material": "P4/mbm Nb₃B₂(100) on Cmcm V₂B₃(010)", "family": "joints between two conductors", "design": {"substrate": "V2B3", "film": "Nb3B2", "fit": 1}, "method": "One abrupt interface between two stoichiometric slabs in vacuum, at 0 K, with the film strained to the substrate. Indices are on the axes of each space group's standard setting. Each crystal was relaxed beforehand in r²SCAN+rVV10 in VASP. The learned potential PET-MAD ranked its faces and endings, and with D3 chose the arrangement, and but for magnetic metals and some other magnets set the film's thinning and inner displacements and each slab's far face, which DFT holds as they are. r²SCAN+rVV10 in our DFT code (PAW, 480 eV, dipole correction) relaxed up to 6 Å on each side of the interface, and the same atoms of each slab alone, for up to three pairs of endings. The values are those of the pair with the highest work of separation less the cost of its two cuts, which is the potential's less what the bare slabs gain in DFT.", "check_against_measurements": {"summary": "The works were compared with published values for 30 pairs. The 6 pairs of solid elements, whose values rest on estimated surface energies, were 0.27 J/m² off (root mean square), but the 24 of a metal on a carbide, nitride or boride, mostly measured as liquid drops and then raised by 28% (the median by which the solid metals' calculated surface energies exceed their liquids' measured surface tensions), were 1.3 J/m² too high on average, and their differences hardly beat predicting none (1.15 against 1.26 J/m²). The work functions of 41 faces, nearly all of elements, were 0.31 eV off, and 0.11 eV too low on average. Works between other compounds, and the distance, are unchecked. About a fifth of the library was added after this comparison: most of its magnets, ordered alloys and semimetals, every crystal of over 24 atoms, and those with Pr, Nd or a noble gas.", "properties": {"work of separation": {"bar": "missed, with an error in a change of 1.18 J/m², against a bar of 0.45 and 1.44 for predicting no change", "least_change_taken_as_resolved": "1.45 J/m²"}, "contact potential": {"bar": "missed, with an error in a change of 0.41 eV, against a bar of 0.30 and 0.82 for predicting no change", "least_change_taken_as_resolved": "0.45 eV"}}}, "warnings": ["Nothing tests how far the two crystals would react in time, or whether this interface could be grown. Other faces, endings or oxygen contents can give very different values."], "substrate": {"formula": "V2B3", "space_group": "Cmcm", "lattice_lengths_A": [3.02, 18.328, 2.968], "face": "(010)", "cells_in_the_ending": 1, "outer_planes_before_relaxing": "V, B at 0.7 Å, B at 1.6 Å, V at 2.5 Å", "on_the_relaxed_bare_face": "each element's outermost atom lies at a depth of 0.0 Å for V and 0.6 Å for B", "bare_work_function_eV": 4.13}, "film": {"formula": "Nb3B2", "space_group": "P4/mbm", "lattice_lengths_A": [6.195, 6.195, 3.289], "face": "(100)", "cells_in_the_ending": 1, "outer_planes_before_relaxing": "B, Nb at 0.5 Å, Nb at 1.3 Å, B at 1.8 Å", "on_the_relaxed_bare_face": "each element's outermost atom lies at a depth of 0.0 Å for B and 0.2 Å for Nb", "note": "The lattice lengths are the unstrained crystal's, and the bare levels the strained film's.", "bare_work_function_eV": 4.52}, "fit": "4 cells of Nb₃B₂(100) on 9 of V₂B₃(010), with [001] along [10-2], in 80.7 Å² and 260 atoms; the film is strained by +2.2% and −3.1% in the plane and +0.2% along its normal", "values": {"work_of_separation_J_per_m2": 5.16, "shortest_distance_across_A": 1.77, "contact_potential_eV": 0.39}, "standard_errors": {}, "definitions": {"work_of_separation_J_per_m2": "The energy to part the interface into two relaxed slabs, with the film still strained.", "shortest_distance_across_A": "The shortest distance between an atom of the substrate and one of the film.", "contact_potential_eV": "The film's work function less the substrate's, on the bare faces that join."}, "search": ["the learned potential PET-MAD, with D3's dispersion, relaxed 30 placings of 3 pairs of endings, and has a work of separation of 5.66 J/m² for this one", "V₂B₃ ends, before relaxing and in one cell of its face, in V, B at 0.7 Å, B at 1.6 Å, V at 2.5 Å", "Nb₃B₂ ends, before relaxing and in one cell of its face, in B, Nb at 0.5 Å, Nb at 1.3 Å, B at 1.8 Å"], "other_endings": ["in the same DFT with Nb₃B₂ ending in Nb, B at 0.5 Å, Nb at 1.1 Å, B at 1.8 Å, which ranks 0.19 J/m² behind: contact potential −0.19 eV and work of separation 4.59 J/m², with a bare work function of 3.95 eV for Nb₃B₂ and B–V nearest across (its joined cell's furthest atom, of Nb, moved 0.47 Å)", "in the same DFT with Nb₃B₂ ending in Nb, B at 0.7 Å, Nb at 1.1 Å, Nb at 2.0 Å, which ranks 0.41 J/m² behind: contact potential −0.66 eV and work of separation 4.78 J/m², with a bare work function of 3.47 eV for Nb₃B₂ and B–V nearest across (its joined cell's furthest atom, of Nb, moved 0.65 Å)"], "bonding": "shortest distance across 1.77 Å (B–B, the film's atom first); contacts within 1.17 times their covalent radii and 0.7 Å of both atoms' shortest: B–B 3.7 per nm² at 1.77–1.87 Å, B–V 14.9 per nm² at 2.14–2.52 Å, Nb–V 16.1 per nm² at 2.43–3.18 Å, Nb–B 5.0 per nm² at 2.52–2.71 Å", "structure": {"cell_A": [[-5.936, 3.02, 0.0], [-2.968, -12.081, 0.0], [0.0, 0.0, 43.2]], "symbols": "V B B V B B V B B V V B B V B B V B B V V B B V B B V B B V V B B V B B V B B V V B B V B B V B B V V B B V B B V B B V V B B V B B V B B V V B B V B B V B B V V B B V B B V B B V V B B V B B V B B V V B B V B B V B B V V B B V B B V B B V V B B V B B V B B V V B B V B B V B B V V B B V B B V B B V V B B V B B V B B V V B B V B B V B B V V B B V B B V B B V Nb B Nb Nb B Nb B Nb Nb B Nb B Nb Nb B Nb B Nb Nb B Nb B Nb Nb B Nb B Nb Nb B Nb B Nb Nb B Nb B Nb Nb B Nb B Nb Nb B Nb B Nb Nb B Nb B Nb Nb B Nb B Nb Nb B Nb B Nb Nb B Nb B Nb Nb B Nb B Nb Nb B Nb B Nb Nb B", "substrate_atoms": 180, "positions_from_the_learned_potential_A": [[-5.19, -7.55, 6.84], [-3.71, -9.07, 7.36], [-5.19, -6.04, 8.32], [-3.71, -7.55, 9.23], [-5.19, -6.04, 10.06], [-3.71, -9.06, 10.91], [-5.19, -7.55, 11.78], [-3.71, -6.04, 12.64], [-5.19, -6.04, 13.58], [-3.71, -7.55, 14.24], [-5.19, -6.04, 15.89], [-3.71, -7.55, 16.55], [-5.19, -7.55, 17.49], [-3.71, -6.04, 18.35], [-5.19, -7.55, 19.2], [-3.7, -7.55, 20.04], [-5.2, -9.06, 20.9], [-3.68, -7.54, 21.76], [-5.18, -7.54, 22.63], [-3.71, -9.07, 23.26], [-5.19, -4.53, 6.84], [-3.71, -6.05, 7.36], [-5.19, -3.02, 8.32], [-3.71, -4.53, 9.23], [-5.19, -3.02, 10.06], [-3.71, -6.04, 10.91], [-5.19, -4.53, 11.78], [-3.71, -3.02, 12.64], [-5.19, -3.02, 13.58], [-3.71, -4.53, 14.24], [-5.19, -3.02, 15.89], [-3.71, -4.53, 16.55], [-5.19, -4.53, 17.49], [-3.71, -3.02, 18.35], [-5.18, -4.54, 19.2], [-3.7, -4.54, 20.07], [-5.18, -6.05, 20.91], [-3.69, -4.58, 21.82], [-5.16, -4.58, 22.74], [-3.76, -6.14, 23.47], [-5.19, -1.51, 6.84], [-3.71, -3.03, 7.36], [-5.19, -0.0, 8.32], [-3.71, -1.51, 9.23], [-5.19, -0.0, 10.06], [-3.71, -3.02, 10.91], [-5.19, -1.51, 11.78], [-3.71, -0.0, 12.64], [-5.19, -0.0, 13.58], [-3.71, -1.51, 14.24], [-5.19, -0.0, 15.89], [-3.71, -1.51, 16.55], [-5.19, -1.51, 17.49], [-3.71, -0.0, 18.35], [-5.2, -1.5, 19.2], [-3.72, -1.5, 20.06], [-5.18, -3.03, 20.91], [-3.72, -1.45, 21.78], [-5.21, -1.48, 22.69], [-3.68, -2.96, 23.29], [-5.19, 1.51, 6.84], [-3.71, -0.01, 7.36], [-8.16, -9.06, 8.32], [-3.71, 1.51, 9.23], [-8.16, -9.06, 10.06], [-3.71, 0.0, 10.91], [-5.19, 1.51, 11.78], [-6.68, -9.06, 12.64], [-8.16, -9.06, 13.58], [-3.71, 1.51, 14.24], [-8.16, -9.06, 15.89], [-3.71, 1.51, 16.55], [-5.19, 1.51, 17.49], [-6.68, -9.06, 18.35], [-5.2, 1.51, 19.21], [-3.72, 1.51, 20.08], [-5.2, 0.01, 20.92], [-3.74, 1.5, 21.83], [-5.21, 1.53, 22.77], [-3.8, 0.0, 23.49], [-2.22, -7.55, 6.84], [-6.68, -6.05, 7.36], [-2.23, -6.04, 8.32], [-6.68, -4.53, 9.23], [-2.23, -6.04, 10.06], [-6.68, -6.04, 10.91], [-2.23, -7.55, 11.78], [-6.68, -3.02, 12.64], [-2.23, -6.04, 13.58], [-6.68, -4.53, 14.24], [-2.23, -6.04, 15.89], [-6.68, -4.53, 16.55], [-2.23, -7.55, 17.49], [-6.68, -3.02, 18.35], [-2.22, -7.55, 19.2], [-6.67, -4.54, 20.05], [-8.16, -6.04, 20.89], [-6.66, -4.59, 21.76], [-2.21, -7.56, 22.68], [-6.69, -6.05, 23.41], [-2.22, -4.53, 6.84], [-6.68, -3.03, 7.36], [-2.23, -3.02, 8.32], [-6.68, -1.51, 9.23], [-2.23, -3.02, 10.06], [-6.68, -3.02, 10.91], [-2.23, -4.53, 11.78], [-6.68, -0.0, 12.64], [-2.23, -3.02, 13.58], [-6.68, -1.51, 14.24], [-2.23, -3.02, 15.89], [-6.68, -1.51, 16.55], [-2.23, -4.53, 17.49], [-6.68, -0.0, 18.35], [-2.23, -4.53, 19.2], [-6.68, -1.5, 20.05], [-2.22, -6.05, 20.9], [-6.69, -1.49, 21.77], [-2.22, -4.6, 22.73], [-6.6, -3.06, 23.18], [-2.22, -1.51, 6.84], [-6.68, -0.01, 7.36], [-2.23, -0.0, 8.32], [-0.74, -1.51, 9.23], [-2.23, -0.0, 10.06], [-0.74, -3.02, 10.91], [-2.23, -1.51, 11.78], [-0.74, -0.0, 12.64], [-2.23, -0.0, 13.58], [-0.74, -1.51, 14.24], [-2.23, -0.0, 15.89], [-0.74, -1.51, 16.55], [-2.23, -1.51, 17.49], [-0.74, -0.0, 18.35], [-2.23, -1.51, 19.21], [-0.74, -1.51, 20.06], [-2.23, -3.01, 20.91], [-0.75, -1.52, 21.8], [-2.24, -1.46, 22.67], [-0.81, -3.05, 23.42], [-5.19, -10.57, 6.84], [-0.74, -0.01, 7.36], [-5.19, -9.06, 8.32], [-3.71, -10.57, 9.23], [-5.19, -9.06, 10.06], [-0.74, 0.0, 10.91], [-5.19, -10.57, 11.78], [-3.71, -9.06, 12.64], [-5.19, -9.06, 13.58], [-3.71, -10.57, 14.24], [-5.19, -9.06, 15.89], [-3.71, -10.57, 16.55], [-5.19, -10.57, 17.49], [-3.71, -9.06, 18.35], [-5.21, -10.57, 19.2], [-3.72, -10.57, 20.04], [-2.24, 0.01, 20.91], [-3.73, -10.56, 21.74], [-5.22, -10.56, 22.71], [-0.77, 0.05, 23.28], [-8.16, -7.55, 6.84], [-6.68, -9.07, 7.36], [-8.16, -6.04, 8.32], [-6.68, -7.55, 9.23], [-8.16, -6.04, 10.06], [-6.68, -9.06, 10.91], [-8.16, -7.55, 11.78], [-6.68, -6.04, 12.64], [-8.16, -6.04, 13.58], [-6.68, -7.55, 14.24], [-8.16, -6.04, 15.89], [-6.68, -7.55, 16.55], [-8.16, -7.55, 17.49], [-6.68, -6.04, 18.35], [-8.16, -7.55, 19.2], [-6.68, -7.55, 20.05], [-8.17, -9.06, 20.92], [-6.68, -7.52, 21.77], [-8.17, -7.52, 22.68], [-6.63, -8.98, 23.36], [-1.28, -1.17, 36.36], [-3.18, -11.39, 35.53], [-6.73, -7.55, 35.28], [-5.26, 1.88, 34.38], [-7.57, -5.66, 34.0], [-2.79, -10.72, 33.32], [-1.01, -0.73, 32.63], [-6.29, -6.77, 32.21], [-7.77, -9.41, 31.3], [-8.42, -7.14, 30.87], [-1.31, -1.29, 30.22], [-3.1, -11.28, 29.56], [-6.72, -7.51, 29.09], [-5.24, 1.92, 28.28], [-7.56, -5.65, 27.74], [-2.79, -10.73, 27.06], [-1.03, -0.7, 26.62], [-6.24, -6.72, 26.0], [-5.12, 2.3, 25.19], [-8.35, -7.37, 24.54], [-7.21, -4.94, 36.36], [-6.15, -3.08, 35.53], [-3.77, -2.26, 35.28], [-5.26, -4.92, 34.38], [-4.6, -0.38, 34.0], [-5.76, -2.41, 33.32], [-6.95, -4.51, 32.63], [-3.33, -1.49, 32.21], [-4.8, -4.13, 31.3], [-5.46, -1.85, 30.87], [-7.25, -5.06, 30.22], [-6.07, -2.98, 29.57], [-3.75, -2.22, 29.12], [-5.25, -4.88, 28.26], [-4.56, -0.38, 27.78], [-5.73, -2.41, 27.1], [-6.93, -4.45, 26.57], [-3.24, -1.44, 25.94], [-4.91, -4.2, 25.19], [-5.31, -1.74, 24.53], [-4.24, 0.34, 36.36], [-6.15, -9.88, 35.53], [-3.77, -9.06, 35.28], [-2.29, 0.37, 34.38], [-4.6, -7.17, 34.0], [-5.76, -9.21, 33.32], [-3.98, 0.78, 32.63], [-3.33, -8.28, 32.21], [-4.8, -10.92, 31.3], [-5.46, -8.65, 30.87], [-4.28, 0.22, 30.22], [-6.07, -9.77, 29.56], [-3.75, -9.02, 29.09], [-2.28, 0.44, 28.24], [-4.58, -7.17, 27.72], [-5.78, -9.21, 27.02], [-3.97, 0.78, 26.57], [-3.21, -8.19, 25.89], [-4.87, -10.85, 25.16], [-5.06, -7.84, 24.36], [-4.24, -6.45, 36.36], [-3.18, -4.59, 35.53], [-6.73, -0.75, 35.28], [-2.29, -6.43, 34.38], [-1.63, -1.89, 34.0], [-2.79, -3.92, 33.32], [-3.98, -6.02, 32.63], [-6.29, 0.02, 32.21], [-1.84, -5.64, 31.3], [-2.49, -3.36, 30.87], [-4.28, -6.57, 30.22], [-3.11, -4.5, 29.59], [-6.71, -0.72, 29.13], [-2.27, -6.39, 28.25], [-1.64, -1.86, 27.82], [-2.82, -3.92, 27.18], [-3.96, -5.98, 26.54], [-6.26, 0.04, 26.11], [-1.83, -5.56, 25.25], [-2.44, -3.37, 25.0]], "relaxed_positions_A": [[-5.19, -7.55, 6.84], [-3.71, -9.07, 7.36], [-5.19, -6.04, 8.32], [-3.71, -7.55, 9.23], [-5.19, -6.04, 10.06], [-3.71, -9.06, 10.91], [-5.19, -7.55, 11.78], [-3.71, -6.04, 12.64], [-5.19, -6.04, 13.58], [-3.71, -7.55, 14.24], [-5.19, -6.04, 15.89], [-3.71, -7.55, 16.55], [-5.19, -7.55, 17.49], [-3.71, -6.04, 18.35], [-5.19, -7.55, 19.21], [-3.71, -7.55, 20.07], [-5.2, -9.06, 20.92], [-3.69, -7.54, 21.8], [-5.19, -7.55, 22.68], [-3.72, -9.08, 23.31], [-5.19, -4.53, 6.84], [-3.71, -6.05, 7.36], [-5.19, -3.02, 8.32], [-3.71, -4.53, 9.23], [-5.19, -3.02, 10.06], [-3.71, -6.04, 10.91], [-5.19, -4.53, 11.78], [-3.71, -3.02, 12.64], [-5.19, -3.02, 13.58], [-3.71, -4.53, 14.24], [-5.19, -3.02, 15.89], [-3.71, -4.53, 16.55], [-5.19, -4.53, 17.49], [-3.71, -3.02, 18.35], [-5.19, -4.54, 19.21], [-3.7, -4.54, 20.09], [-5.19, -6.05, 20.94], [-3.69, -4.58, 21.84], [-5.16, -4.58, 22.77], [-3.77, -6.14, 23.51], [-5.19, -1.51, 6.84], [-3.71, -3.03, 7.36], [-5.19, -0.0, 8.32], [-3.71, -1.51, 9.23], [-5.19, -0.0, 10.06], [-3.71, -3.02, 10.91], [-5.19, -1.51, 11.78], [-3.71, 0.0, 12.64], [-5.19, 0.0, 13.58], [-3.71, -1.51, 14.24], [-5.19, 0.0, 15.89], [-3.71, -1.51, 16.55], [-5.19, -1.51, 17.49], [-3.71, 0.0, 18.35], [-5.2, -1.51, 19.21], [-3.72, -1.5, 20.08], [-5.18, -3.04, 20.93], [-3.72, -1.47, 21.8], [-5.2, -1.5, 22.73], [-3.67, -2.99, 23.34], [-5.19, 1.51, 6.84], [-3.71, -0.01, 7.36], [-8.16, -9.06, 8.32], [-3.71, 1.51, 9.23], [-8.16, -9.06, 10.06], [-3.71, 0.0, 10.91], [-5.19, 1.51, 11.78], [-6.68, -9.06, 12.64], [-8.16, -9.06, 13.58], [-3.71, 1.51, 14.24], [-8.16, -9.06, 15.89], [-3.71, 1.51, 16.55], [-5.19, 1.51, 17.49], [-6.68, -9.06, 18.35], [-5.2, 1.51, 19.22], [-3.72, 1.51, 20.09], [-5.2, 0.02, 20.95], [-3.73, 1.5, 21.85], [-5.21, 1.52, 22.81], [-3.78, -0.01, 23.49], [-2.22, -7.55, 6.84], [-6.68, -6.05, 7.36], [-2.23, -6.04, 8.32], [-6.68, -4.53, 9.23], [-2.23, -6.04, 10.06], [-6.68, -6.04, 10.91], [-2.23, -7.55, 11.78], [-6.68, -3.02, 12.64], [-2.23, -6.04, 13.58], [-6.68, -4.53, 14.24], [-2.23, -6.04, 15.89], [-6.68, -4.53, 16.55], [-2.23, -7.55, 17.49], [-6.68, -3.02, 18.35], [-2.22, -7.55, 19.21], [-6.67, -4.54, 20.07], [-8.16, -6.04, 20.92], [-6.67, -4.58, 21.8], [-2.22, -7.56, 22.72], [-6.69, -6.05, 23.45], [-2.22, -4.53, 6.84], [-6.68, -3.03, 7.36], [-2.23, -3.02, 8.32], [-6.68, -1.51, 9.23], [-2.23, -3.02, 10.06], [-6.68, -3.02, 10.91], [-2.23, -4.53, 11.78], [-6.68, 0.0, 12.64], [-2.23, -3.02, 13.58], [-6.68, -1.51, 14.24], [-2.23, -3.02, 15.89], [-6.68, -1.51, 16.55], [-2.23, -4.53, 17.49], [-6.68, 0.0, 18.35], [-2.23, -4.53, 19.21], [-6.68, -1.51, 20.08], [-2.22, -6.06, 20.92], [-6.68, -1.5, 21.79], [-2.22, -4.61, 22.75], [-6.6, -3.05, 23.25], [-2.22, -1.51, 6.84], [-6.68, -0.01, 7.36], [-2.23, -0.0, 8.32], [-0.74, -1.51, 9.23], [-2.23, -0.0, 10.06], [-0.74, -3.02, 10.91], [-2.23, -1.51, 11.78], [-0.74, 0.0, 12.64], [-2.23, 0.0, 13.58], [-0.74, -1.51, 14.24], [-2.23, 0.0, 15.89], [-0.74, -1.51, 16.55], [-2.23, -1.51, 17.49], [-0.74, 0.0, 18.35], [-2.23, -1.51, 19.22], [-0.74, -1.51, 20.09], [-2.23, -3.03, 20.94], [-0.75, -1.52, 21.83], [-2.24, -1.46, 22.7], [-0.81, -3.06, 23.46], [-5.19, -10.57, 6.84], [-0.74, -0.01, 7.36], [-5.19, -9.06, 8.32], [-3.71, -10.57, 9.23], [-5.19, -9.06, 10.06], [-0.74, 0.0, 10.91], [-5.19, -10.57, 11.78], [-3.71, -9.06, 12.64], [-5.19, -9.06, 13.58], [-3.71, -10.57, 14.24], [-5.19, -9.06, 15.89], [-3.71, -10.57, 16.55], [-5.19, -10.57, 17.49], [-3.71, -9.06, 18.35], [-5.2, -10.57, 19.21], [-3.71, -10.57, 20.06], [-2.24, 0.0, 20.93], [-3.72, -10.57, 21.77], [-5.22, -10.56, 22.74], [-0.77, 0.04, 23.31], [-8.16, -7.55, 6.84], [-6.68, -9.07, 7.36], [-8.16, -6.04, 8.32], [-6.68, -7.55, 9.23], [-8.16, -6.04, 10.06], [-6.68, -9.06, 10.91], [-8.16, -7.55, 11.78], [-6.68, -6.04, 12.64], [-8.16, -6.04, 13.58], [-6.68, -7.55, 14.24], [-8.16, -6.04, 15.89], [-6.68, -7.55, 16.55], [-8.16, -7.55, 17.49], [-6.68, -6.04, 18.35], [-8.16, -7.55, 19.21], [-6.68, -7.55, 20.07], [-8.16, -9.07, 20.94], [-6.69, -7.53, 21.8], [-8.17, -7.54, 22.72], [-6.64, -8.99, 23.39], [-1.27, -1.13, 36.43], [-3.18, -11.35, 35.6], [-6.73, -7.52, 35.35], [-5.26, 1.91, 34.45], [-7.56, -5.63, 34.07], [-2.79, -10.68, 33.38], [-1.01, -0.7, 32.7], [-6.29, -6.74, 32.28], [-7.77, -9.38, 31.37], [-8.42, -7.1, 30.94], [-1.31, -1.25, 30.29], [-3.1, -11.24, 29.62], [-6.71, -7.48, 29.14], [-5.23, 1.97, 28.33], [-7.55, -5.6, 27.8], [-2.78, -10.68, 27.12], [-1.03, -0.65, 26.67], [-6.23, -6.67, 26.07], [-5.13, 2.28, 25.23], [-8.35, -7.36, 24.58], [-7.21, -4.91, 36.43], [-6.15, -3.05, 35.6], [-3.76, -2.23, 35.35], [-5.26, -4.88, 34.45], [-4.6, -0.34, 34.07], [-5.76, -2.38, 33.38], [-6.95, -4.48, 32.7], [-3.32, -1.45, 32.28], [-4.8, -4.09, 31.37], [-5.45, -1.82, 30.94], [-7.24, -5.03, 30.29], [-6.06, -2.94, 29.62], [-3.75, -2.17, 29.18], [-5.24, -4.83, 28.31], [-4.56, -0.33, 27.83], [-5.73, -2.37, 27.15], [-6.93, -4.41, 26.6], [-3.21, -1.39, 25.96], [-4.92, -4.16, 25.24], [-5.29, -1.71, 24.56], [-4.24, 0.38, 36.43], [-6.15, -9.84, 35.6], [-3.76, -9.03, 35.35], [-2.29, 0.4, 34.45], [-4.6, -7.14, 34.07], [-5.76, -9.17, 33.38], [-3.98, 0.81, 32.7], [-3.32, -8.25, 32.28], [-4.8, -10.89, 31.37], [-5.45, -8.61, 30.94], [-4.28, 0.26, 30.29], [-6.06, -9.73, 29.61], [-3.74, -8.98, 29.14], [-2.27, 0.49, 28.3], [-4.56, -7.12, 27.77], [-5.77, -9.15, 27.06], [-3.96, 0.83, 26.63], [-3.21, -8.16, 25.97], [-4.86, -10.85, 25.22], [-5.07, -7.84, 24.43], [-4.24, -6.42, 36.43], [-3.18, -4.56, 35.6], [-6.73, -0.72, 35.35], [-2.29, -6.39, 34.45], [-1.63, -1.85, 34.07], [-2.79, -3.89, 33.38], [-3.98, -5.99, 32.7], [-6.29, 0.06, 32.28], [-1.83, -5.6, 31.37], [-2.48, -3.33, 30.94], [-4.28, -6.54, 30.29], [-3.1, -4.46, 29.65], [-6.7, -0.68, 29.18], [-2.26, -6.35, 28.32], [-1.62, -1.8, 27.86], [-2.82, -3.88, 27.24], [-3.94, -5.95, 26.57], [-6.27, 0.09, 26.17], [-1.86, -5.51, 25.28], [-2.41, -3.31, 25.05]], "largest_force_eV_per_A": 0.027}, "run_times": ["structure search with the learned potential PET-MAD and D3 (260 atoms): 451 s on 16 vCPUs (AMD EPYC).", "r²SCAN+rVV10 relaxation of a slab in our DFT code, 7 runs (80 to 260 atoms): 106 to 1,881 s each on 16 vCPUs (AMD EPYC, Intel Xeon).", "r²SCAN+rVV10 single point of a slab in our DFT code, 3 runs (260 atoms): 413 to 551 s each on 60 vCPUs (AMD EPYC, Intel Xeon).", "r²SCAN+rVV10 single point of a slab in our DFT code, 4 runs (80 to 180 atoms): 59 to 352 s each on 16 vCPUs (Intel Xeon)."]}